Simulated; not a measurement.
{"formula": "Rb2PbCeSe4", "space_group": "P2/m", "property": "orbital make-up of the electronic states", "method": {"name": "r²SCAN+rVV10, with Löwdin's projections of the states", "program": "our DFT code", "known_error": "In our tests on 61 crystals, our DFT code and VASP agreed within 0.05 eV on a centre and 1 point on a share nine times in ten, but another choice of orbitals often changes a share by 10 to 60% of itself, and typically moves a centre by 0.1 eV, or by 0.3 for an early metal's d and 0.7 for a metal's p."}, "notes": ["Our DFT code projects the states on free atoms' orbitals, made orthogonal by Löwdin's method, and our own script averages over energy, so counts and shares are approximate.", "A shell's centre is the mean energy of the middle 80% of its filled states, over all its element's atoms, and its marks are the means around their 10% and 90% points. Its count includes its share of the bonds, so a formally empty shell has one too.", "Energies are from the valence-band top, and states are counted down to −12 eV, or −17 for Rb 4p, Pb 6s, Pb 6p, Ce 5d and Se 4p. A shell may have gaps between its marks, so its centre is a mean and needn't be a level. Weight in a distant band can pull a mark far out, and the centre too.", "The shares of the highest filled and the lowest empty state are means over any states that are degenerate with them. Those within 0.3 eV can differ, since a flatter band nearby can outweigh that state.", "The rest of the states lies in shells that aren't named, such as most elements' outer s, or in no orbital, as between the atoms. Most metals' empty p shells aren't projected on, so their neighbours' counts and shares take in part of that weight.", "The d shell of Ce is wide enough to take in part of the neighbours' states, so its weight in the filled states can be too high.", "These states are calculated without spin–orbit coupling, which would split Ce 4f, Pb 6p, Rb 4p and Se 4p.", "The remaining notes are on the crystal's structure and ground state.", "r²SCAN leaves the 4f electron of trivalent Ce at the Fermi level, which can make an insulator a metal. A partly filled 4f shell has several states in r²SCAN, and a calculation can end in one that is up to 0.1 eV per atom above the lowest.", "Without spin–orbit coupling, the gap in r²SCAN+rVV10 of a compound of Pb, Bi or Po can be far wider than the real one, as it is in PbTe and Bi₂Te₃.", "With spin–orbit coupling a gap in r²SCAN+rVV10 is usually too narrow, so it needn't be nearer the real one than the gap without."], "caution": "The crystal's structure or ground state is in some doubt; see the notes after the results.", "values": {"filled_shells": {"Rb 4p": {"electrons_per_atom": 6.0, "centre_eV": -10.78, "lower_mark_eV": -11.3, "upper_mark_eV": -10.4}, "Pb 6s": {"electrons_per_atom": 1.9, "centre_eV": -6.67, "lower_mark_eV": -8.8, "upper_mark_eV": -0.6}, "Pb 6p": {"electrons_per_atom": 1.6, "centre_eV": null, "lower_mark_eV": null, "upper_mark_eV": -1.5}, "Ce 5d": {"electrons_per_atom": 2.1, "centre_eV": null, "lower_mark_eV": null, "upper_mark_eV": -1.0}, "Ce 4f": {"electrons_per_atom": 1.0, "centre_eV": -0.97, "lower_mark_eV": -1.7, "upper_mark_eV": -0.2}, "Se 4p": {"electrons_per_atom": 4.7, "centre_eV": -1.67, "lower_mark_eV": -2.9, "upper_mark_eV": -0.7}}, "shares_within_0.3_eV_of_the_valence_band_top_percent": {"Se 4p": 64, "Pb 6s": 14, "Ce 4f": 14, "Ce 5d": 5, "the rest": 2}, "shares_within_0.3_eV_of_the_conduction_band_bottom_percent": {"Ce 4f": 97, "Se 4p": 2}, "shares_of_the_highest_filled_state_percent": {"Se 4p": 59, "Ce 4f": 24, "Pb 6s": 15, "the rest": 2}, "shares_of_the_lowest_empty_state_percent": {"Ce 4f": 99, "the rest": 1}}, "structure": {"cell": {"a": 7.585, "b": 4.357, "c": 8.196, "beta": 107.46}, "sites": [["Rb", "1a", 0, 0, 0], ["Rb", "1e", 0.5, 0.5, 0], ["Pb", "1f", 0, 0.5, 0.5], ["Ce", "1g", 0.5, 0, 0.5], ["Se", "2m", 0.2569, 0, 0.703], ["Se", "2n", 0.2826, 0.5, 0.3013]], "relaxed_in": "r²SCAN+rVV10", "starting_structure": "a calculated one from the Alexandria database"}, "ground_state": {"method": "r²SCAN+rVV10", "program": "our DFT code", "energy_above_hull_meV_per_atom": 6, "magnetic_order": "none"}, "notes_on_the_results": {"notes": ["Part of Pb 6p lies far down, among the s bands, which pull its lower mark down to −11.3 eV, and can pull its centre too, which comes out at −3.26 eV, so neither is given as a value.", "Part of Ce 5d lies far down, among the s bands, which pull its lower mark down to −11.6 eV, and can pull its centre too, which comes out at −3.06 eV, so neither is given as a value.", "The highest energy at which Rb 4p holds most of the states is −10.20 eV, and the next band begins 2.60 eV above that.", "The remaining notes are on the crystal's structure and ground state.", "Its Ce comes out tetravalent, with no moment, which is doubtful in a compound without N, O, F or Cl: in our tests Ce was trivalent in all 30 such compounds that had a gap and a measured structure, though most of their formulas ask for that. So the real crystal, if it exists, may have moments on Ce, and then a narrower gap or none, whatever the method's usual error."]}, "run_times": {"this_property": ["Our DFT code, r²SCAN+rVV10 single point with density of states (8 atoms, 112 k-points, 728-point k-mesh for the density of states): 25 s on 16 vCPUs (AMD EPYC)."]}}